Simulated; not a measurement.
{"formula": "BaTeS3", "space_group": "Pnma", "property": "doping limits", "method": {"name": "r²SCAN+rVV10 supercells of the charged native defects, at one k-point, corrected for their size, and set against HSE06's band edges", "program": "VASP 6.6.1, with our DFT code for the band edges and the permittivity, and pydefect 0.10.1 for the correction", "known_error": "Where two crystals' limits differed by 0.75 eV or more, the one with the lower value had reached the higher measured carrier density in 26 of 26 p-type pairs, mostly against three oxides, and 36 of 47 n-type ones, and in wide gaps the limits can be too hopeful by 0.7 eV or more."}, "notes": ["A limit is the Fermi level at which the first of these native defects costs nothing, and says nothing of whether a dopant dissolves or is shallow.", "The remaining notes are on the crystal's structure and ground state.", "The gap in r²SCAN+rVV10 is typically 20 to 30% too narrow, by our tests."], "caution": "Some of these results are doubtful; see the notes after them.", "structure": {"cell": {"a": 7.435, "b": 6.912, "c": 10.981}, "sites": [["Ba", "4c", 0.245, 0.25, 0.0869], ["Te", "4c", 0.4767, 0.25, 0.7552], ["S", "4c", 0.1309, 0.25, 0.5556], ["S", "8d", 0.1232, 0.514, 0.8416]], "relaxed_in": "r²SCAN+rVV10", "starting_structure": "a calculated one from the Materials Project"}, "values": {"host_band_gap_eV": 2.68, "p_type_limit_above_valence_band_eV": null, "n_type_limit_below_conduction_band_eV": 0.44, "growth_for_these_limits": "the best for each doping"}, "ground_state": {"method": "r²SCAN+rVV10", "program": "our DFT code", "energy_above_hull_meV_per_atom": 0, "magnetic_order": "none"}, "notes_on_the_results": {"notes": ["The limits are from vacancies of Ba, Te and S; the vacancy of a whole TeS₃ ion; interstitial Ba, Te and S; the antisites S on Ba, Ba on S, Te on Ba and Ba on Te. Net charges are in brackets, with any spin. With its electrons paired, each is taken at its usual charges, or, if it has none, at growing charges of both signs, up to one that is too great for it, and beyond 4 only as far as its ions' full charges lead. Unpaired electrons are tried where one of those states has a level for them. A listed state needn't be the defect's stable one anywhere in the gap, and at a high charge may include carriers that the host traps beside it. No molecular ion was calculated as an interstitial. The supercell has 60 atoms, and its images lie 10.2 Å apart. There, at one mean-value k-point, away from Γ, VASP relaxed 61 defect structures with PBEsol, and then, with r²SCAN+rVV10, each defect's best at each charge that it held. A relaxation stops, often at its first step in the second functional, once it is predicted to gain under 4 meV more in the first or 8 meV in the second, and that gain is counted. One that runs out of steps may have up to 50 meV left. The size correction (after Kumagai and Oba) uses a static permittivity of 11.0 to 17.4 by axis.", "Aligned by the mean electrostatic potential, HSE06's valence-band top lies 0.33 eV below r²SCAN+rVV10's, and its conduction-band bottom 0.25 eV above r²SCAN+rVV10's, whose gap is 2.11 eV with the supercell's settings. These values leave out spin–orbit coupling, which narrows the ground state's gap by 0.03 eV. The chemical potentials are bounded by the crystal's competing phases, calculated in our DFT code with r²SCAN+rVV10 at 0 K. Any lower form of its own formula is ignored.", "p-type limit: not settled, since the whole cell rearranged around S on Ba (4+), which might pin first. The structures that did settle put it at 0.31 eV or more, counted from the valence-band top into the gap. With the Fermi level at that value, the S vacancy (2+) costs nothing. This is with chemical potentials, counted from the elements at 0 K, of −5.28 eV for Ba, −0.16 eV for Te and 0.00 eV for S, in equilibrium with elemental S and solid BaS₃ from the Materials Project.", "In that growth, with the Fermi level at the valence-band top, the formation energies, in the order in which the donors would pin it, are −0.63 eV for the S vacancy (2+), 0.10 eV for interstitial Te (4+), 0.13 eV for Te on Ba (2+), 0.26 eV for the TeS₃ vacancy (2+), 0.46 eV for interstitial Te (3+, spin 1/2), 0.17 eV for the S vacancy (+, spin 1/2), 1.15 eV for Ba on S (4+), 0.93 eV for S on Ba (2+), 1.55 eV for Ba on S (3+, spin 1/2), 0.76 eV for Te on Ba (+, spin 1/2), 1.62 eV for interstitial Ba (2+), 1.90 eV for Ba on S (2+), 1.17 eV for S on Ba (+, spin 1/2) and 3.34 eV for interstitial Ba (+, spin 1/2). Around the S vacancy (2+), its nearest Te (at first 2.38 Å away) moves about 0.15 Å outwards.", "n-type limit: 0.44 eV, counted from the conduction-band bottom into the gap. With the Fermi level there, the Ba vacancy (2−) costs nothing. This is in the growth that favours n-type doping most, with chemical potentials, counted from the elements at 0 K, of −4.62 eV for Ba, 0.00 eV for Te and −0.28 eV for S, in equilibrium with elemental Te and solid BaS from the Materials Project.", "In that growth, with the Fermi level at the conduction-band bottom, the formation energies, in the order in which the acceptors would pin it, are −0.88 eV for the Ba vacancy (2−), −1.71 eV for the Te vacancy (4−), −0.75 eV for the Te vacancy (3−, spin 1/2), −0.47 eV for the S vacancy (2−), −0.27 eV for S on Ba (4−), −0.13 eV for interstitial S (2−), −0.06 eV for S on Ba (3−, spin 1/2), 0.05 eV for Ba on Te (2−), 0.07 eV for S on Ba (2−), 0.49 eV for interstitial S (−, spin 1/2), 0.67 eV for the S vacancy (−, spin 1/2), 2.55 eV for Ba on S (2−), 1.30 eV for S on Ba (−, spin 1/2), 1.43 eV for Ba on Te (−, spin 1/2) and 1.46 eV for the Ba vacancy (−, spin 1/2). For Ba on S (4−) and Ba on S (−) there is only a rough estimate from PBEsol, by which each would pin the Fermi level later. Around the Ba vacancy (2−), its 9 nearest S (at first 3.27 to 3.59 Å away) move about 0.15 Å outwards.", "HSE06 often falls short in a gap this wide. DD-RSH-CAM, a hybrid whose exact exchange follows the crystal's screening in r²SCAN, puts the band edges 3.1 eV apart, by our DFT code and without spin–orbit coupling. With its edges in place of HSE06's, the same defects would give an n-type limit of 0.71 eV. In our tests on four oxides and nitrides, published n-type limits lay within about 0.2 eV of DD-RSH-CAM's, and three p-type ones between the two hybrids'.", "Interstitial Te (6+), interstitial Te (5+), Te on Ba (4+) and Te on Ba (3+) are left out, since each doesn't hold that charge here, and takes electrons from the valence band or from distant atoms. Whether a defect holds a charge was tested only in PBEsol or r²SCAN, so a state that is left out might be held with the Fermi level between r²SCAN's band edge and HSE06's. A hole or an electron in a wide orbital that is made of a band's own states is taken to move with that band's edge from r²SCAN to HSE06. The formation energies above include that change, which is 0.33 eV for the Ba vacancy (−, spin 1/2)."]}, "run_times": {"this_property": ["Our DFT code, r²SCAN single point, 2 runs (20 atoms): 11 s (24 k-points) and 19 s (72 k-points) on 4 vCPUs (AMD EPYC).", "Our DFT code, r²SCAN single point with band energies, 2 runs (20 atoms, 24 k-points): 7 s (bands at 16 k-points) and 10 s (bands at 44 k-points) on 16 vCPUs (AMD EPYC).", "Our DFT code, r²SCAN single point with band energies (20 atoms, 24 k-points, bands at 14 k-points): 16 s on 4 vCPUs (AMD EPYC).", "Our DFT code, HSE06 single point with band energies (20 atoms, 24 k-points, bands at 3 k-points): 2.4 min on 32 vCPUs (AMD EPYC).", "Our DFT code, r²SCAN single point with band energies (20 atoms, 54 k-points, bands at 4 k-points): 27 s on 4 vCPUs (AMD EPYC).", "Our DFT code, r²SCAN DFPT Γ-point phonons, permittivity and Born charges with their ground state (20 atoms, 36 k-points, 75-point k-mesh for the density and further k-points of its own for the field's response): 2.1 min on 16 vCPUs (AMD EPYC).", "Our DFT code, r²SCAN DFPT Γ-point phonons with their ground state (20 atoms, 96 k-points): 2.2 min on 16 vCPUs (AMD EPYC).", "pydefect, finite-size charge corrections, 90 runs: 2 to 4 s each on 4 vCPUs, summing to 3.2 min.", "Our DFT code, r²SCAN DFPT permittivity and Born charges with their ground state (20 atoms, 36 k-points, 75-point k-mesh for the density and further k-points of its own for the field's response): 75 s on 16 vCPUs (AMD EPYC).", "Our DFT code, RPA@r²SCAN dielectric matrix at one q-point with its ground state (20 atoms, 2 k-points, 2,354 empty bands, 100 eV screening cutoff): 2.4 min on 16 vCPUs (AMD EPYC).", "Our DFT code, DD-RSH-CAM single point (20 atoms, 24 k-points): 1.7 min on 32 vCPUs (AMD EPYC).", "Our DFT code, DD-RSH-CAM's screened stand-in single point with band energies (20 atoms, 24 k-points, bands at 3 k-points): 3.0 min on 32 vCPUs (AMD EPYC).", "Its runs, timed or not, include those on the perfect crystal, and any on an element, but not those behind its hull of competing phases."]}}